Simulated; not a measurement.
{"formula": "ErMoO4F", "space_group": "P2_1/c", "property": "point defect", "of": {"defect": "Mo on Er's site"}, "method": {"name": "DD-RSH-CAM supercell at one k-point, with the atoms held where r²SCAN left them after a search in PBEsol, and corrected for its size", "program": "VASP 6.6.1, with our DFT code for the band gap and the permittivities, and pydefect 0.10.1 for the correction"}, "notes": ["Charges from +3 to −3 were calculated, in a supercell of 84 atoms whose images lie 9.8 Å apart. There, at one mean-value k-point, away from Γ, VASP relaxed 31 defect structures with PBEsol, and then, with r²SCAN, the best at each charge that the defect held. A relaxation stops, often at its first step in the second functional, once it is predicted to gain under 4 meV more in the first or 8 meV in the second, and that gain is counted. One that runs out of steps may have up to 50 meV left. The size correction (after Kumagai and Oba) uses a static permittivity of 8.9 to 11.6 by axis.", "Each charge's spin was chosen at a k-point that splits degenerate levels, and in PBEsol unless another came close there, so a higher one may be the true one. Only the nearest neighbours are listed, so longer bonds may be left out.", "The remaining notes are on the crystal's structure and ground state.", "Er is calculated as trivalent, with its 4f electrons held in the core, so their moment and levels are left out. Its PAW file is pslibrary's, regenerated with an added f projector that was set by agreement with VASP.", "The gap in r²SCAN is usually too narrow, but the 4f levels that are left out, above all Pr's and Tb's, can really lie inside a wide gap, and make the real one narrower still."], "caution": "Some of these results are doubtful; see the notes after them.", "values": {"host_band_gap_eV": 6.98, "stable_charges": null, "transition_levels": [{"charges": "+3/+2", "above_valence_band_eV": null, "below_conduction_band_eV": null}, {"charges": "+2/+1", "above_valence_band_eV": null, "below_conduction_band_eV": null}, {"charges": "+1/0", "above_valence_band_eV": null, "below_conduction_band_eV": null}, {"charges": "0/-1", "above_valence_band_eV": null, "below_conduction_band_eV": null}]}, "structure": {"cell": {"a": 5.161, "b": 12.183, "c": 6.587, "beta": 113.22}, "sites": [["Er", "4e", 0.1388, 0.0506, 0.3006], ["Mo", "4e", 0.4221, 0.1437, 0.871], ["O", "4e", 0.1905, 0.0651, 0.9625], ["O", "4e", 0.2602, 0.6536, 0.4039], ["O", "4e", 0.3081, 0.2219, 0.2945], ["O", "4e", 0.4976, 0.069, 0.6628], ["F", "4e", 0.0427, 0.5984, 0.9623]], "relaxed_in": "r²SCAN", "starting_structure": "a calculated one from the Materials Project"}, "ground_state": {"method": "r²SCAN", "program": "our DFT code", "energy_above_hull_meV_per_atom": 0, "magnetic_order_without_4f_moments": "none"}, "notes_on_the_results": {"notes": ["VASP then ran DD-RSH-CAM on seven of the defect's structures and on the perfect cell, with the atoms held. Those are the states that were stable in r²SCAN or might become so, with any other spin that lay lowest in PBEsol but that neither of the two could hold, and the hybrid hasn't tested any other charge. The valence-band top is the perfect cell's highest level, moved by r²SCAN's step from its k-point to the true top, and the gap of 7.0 eV is DD-RSH-CAM's by our DFT code. The 4f electrons of Er are held in the core, so any band edge, level or trapping that they would bring is left out. DD-RSH-CAM's share of exact exchange falls from 100% at short range to 28% at long range, which is the inverse of the crystal's electronic permittivity, and is half way between at 0.3 Å. Where a band edge is made of d levels whose shell isn't full, DD-RSH-CAM's gap can be far too wide: by 1 to 3 eV in the monoxides from MnO to NiO (Liu et al., 2020, J. Phys.: Condens. Matter 32, 015502). In our tests it is 0.7 eV too wide in TiO₂, whose shell is empty, and in LiCoO₂, whose cobalt has no moment, it is 6.5 eV where HSE06 gives 4.2.", "A charge of −2 isn't counted, since its last carriers may belong to the host, and stay near the defect only in so small a cell. But it may be a real state of the defect.", "As the Fermi level rises through the gap, the defect's charge seems to go from +3 to +2, then +1, then 0, then −1, then −2. (+3/+2) isn't settled, and came out 2.01 eV above the valence-band top and 4.97 eV below the conduction-band bottom. (+2/+1) isn't settled, and came out 3.04 eV above the valence-band top and 3.94 eV below the conduction-band bottom. (+1/0) isn't settled, and came out 3.62 eV above the valence-band top and 3.35 eV below the conduction-band bottom. (0/−1) isn't settled, and came out 5.56 eV above the valence-band top and 1.42 eV below the conduction-band bottom. (−1/−2) isn't settled, and came out 6.12 eV above the valence-band top and 0.86 eV below the conduction-band bottom.", "Counting from the valence-band top, the study from r²SCAN's energies, in HSE06's gap of 5.2 eV, has (+3/+2) at 1.54 eV; (+2/+1) at 2.49 eV; (+1/0) at 3.02 eV; (0/−1) at 4.71 eV. That puts (+3/+2) 3.70 eV, (+2/+1) 2.75 eV, (+1/0) 2.22 eV and (0/−1) 0.53 eV below HSE06's conduction-band bottom.", "At a charge of +3, it has 6 O at 1.83 to 2.33 Å and 2 F at 1.98 to 2.15 Å, where Er had 2 F at 2.19 to 2.26 Å and 6 O at 2.27 to 2.38 Å. At a charge of +2, with one unpaired electron and 88% of the atoms' spin on one Mo, it has 6 O at 1.97 to 2.22 Å and 2 F at 2.04 to 2.09 Å, where Er had 2 F at 2.19 to 2.26 Å and 6 O at 2.27 to 2.38 Å. At a charge of +1, with two unpaired electrons and 90% of the atoms' spin on one Mo, it has 6 O at 2.01 to 2.25 Å and 2 F at 2.13 to 2.32 Å, where Er had 2 F at 2.19 to 2.26 Å and 6 O at 2.27 to 2.38 Å. At a charge of 0, with three unpaired electrons and 85% of the atoms' spin on one Mo, it has 5 O at 2.03 to 2.20 Å and 1 F at 2.07 Å, where Er had 2 F at 2.19 to 2.26 Å and 6 O at 2.27 to 2.38 Å (of which 1 O is now 3.02 Å away and 1 F is now 3.14 Å away), and lies 0.4 Å off the site. At a charge of −1, with two unpaired electrons and 68% of the atoms' spin on one Mo, it has 5 O at 1.96 to 2.33 Å and 1 F at 2.11 Å, where Er had 2 F at 2.19 to 2.26 Å and 6 O at 2.27 to 2.38 Å (of which 1 O is now 3.05 Å away and 1 F is now 3.13 Å away), and lies 0.5 Å off the site.", "At a charge of +3, DD-RSH-CAM leaves a force of 2.6 eV/Å, net of any in the perfect cell, on an atom, so that state might gain up to some tenths of an eV by relaxing.", "Where Mo has a partly filled d or f shell, its levels are less sure, since its structures and spins come from semilocal functionals, and a hybrid too can misplace such a shell. At a charge of −2 the host's own atoms have taken moments in the hybrid, which the runs without spin lack. That can make it far too stable, so these levels and energies can't be trusted."], "on_the_method": {"known_error": "This sort of defect wasn't checked systematically, but donors' levels deeper than 0.1 eV were 0.4 eV from measured ones on average, and anion vacancies' 0.2 eV."}}, "run_times": {"this_property": ["Our DFT code, r²SCAN DFPT permittivity and Born charges with their ground state (28 atoms, 24 k-points): 2.5 min on 16 vCPUs (AMD EPYC).", "Our DFT code, RPA@r²SCAN dielectric matrix at one q-point with its ground state (28 atoms, 3 k-points, 1,588 empty bands, 150 eV screening cutoff): 72 s on 16 vCPUs (Intel Xeon).", "Our DFT code, DD-RSH-CAM single point (28 atoms, 18 k-points): 2.6 min on 16 vCPUs (Intel Xeon).", "Our DFT code, DD-RSH-CAM's screened stand-in single point with band energies (28 atoms, 18 k-points, bands at 3 k-points): 5.0 min on 16 vCPUs (Intel Xeon).", "Our DFT code, r²SCAN single point (28 atoms, 24 k-points): 15 s on 4 vCPUs (AMD EPYC).", "Our DFT code, HSE06 single point with band energies (28 atoms, 18 k-points, bands at 3 k-points): 3.5 min on 16 vCPUs (AMD EPYC).", "Our DFT code, r²SCAN single point with band energies (28 atoms, 48 k-points, bands at 4 k-points): 10 s on 16 vCPUs (AMD EPYC).", "Our DFT code, r²SCAN DFPT Γ-point phonons, permittivity and Born charges with their ground state (28 atoms, 24 k-points): 32 min on 16 vCPUs (Intel Xeon).", "pydefect, finite-size charge corrections, 38 runs: 2 to 3 s each on 4 vCPUs, summing to 85 s.", "Its runs, timed or not, include those on the perfect crystal, and the semilocal search for the defect's structures."]}}